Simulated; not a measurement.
{"formula": "MgIr3Al2", "space_group": "P4/mmm", "property": "plasma frequency and Fermi velocity", "method": {"name": "r²SCAN", "program": "The DFT code and BoltzTraP2 26.3.1", "known_error": "In our tests on 28 metals, its plasma frequencies missed the measured ones by 13% in the median and were mostly too high, most of all in the magnets Fe and FeSn, at 1.7 and 2.6 times the measured."}, "notes": ["BoltzTraP2 interpolated the bands from 234 irreducible k-points. The sums over the Fermi surface are at 300 K, without spin–orbit coupling. The plasma frequency is Drude's, unscreened. All electrons are taken to have one mean free path λ, which isn't calculated. Correlations that make electrons heavier are left out."], "structure": {"cell": {"a": 3.008, "c": 9.144}, "sites": [["Mg", "1a", 0, 0, 0], ["Ir", "1d", 0.5, 0.5, 0.5], ["Ir", "2h", 0.5, 0.5, 0.1789], ["Al", "2g", 0, 0, 0.3323]], "relaxed_in": "r²SCAN", "starting_structure": "a calculated one from the Alexandria database"}, "values": {"plasma_frequency_eV": 6.13, "rms_fermi_velocity_1e5_m_per_s": 11.0, "resistivity_times_mean_free_path_1e-16_ohm_m2": 14.6, "lowest_plasma_frequency_eV": 5.5, "highest_plasma_frequency_eV": 6.43, "resistivity_times_mean_free_path_along_best_axis_1e-16_ohm_m2": 13.2, "resistivity_times_mean_free_path_along_worst_axis_1e-16_ohm_m2": 18.6}, "ground_state": {"method": "r²SCAN", "program": "dft", "energy_above_hull_meV_per_atom": 5, "magnetic_order": "none"}, "notes_on_the_results": {"notes": ["The plasma frequency is 6.43 eV in the ab plane and 5.50 along c, with a root mean square of 6.13. On their own k-mesh, these sums have 0.16 states per eV and atom at the Fermi level.", "The resistivity times λ is 13.2 × 10⁻¹⁶ Ω m² in the ab plane and 18.6 along c, with a harmonic mean of 14.6.", "The remaining notes are on the crystal's structure and ground state.", "The crystal lies 5 meV per atom above another structure of this formula, one built by analogy with a form of Sc₂MgIr₃, in space group Cmmm."]}, "run_times": {"this_property": ["r²SCAN single point with band energies, 3 runs (6 atoms, 486 k-points): from 10 s (bands at 98 k-points) to 18 s (bands at 320 k-points) on 4 vCPUs (AMD EPYC), summing to 41 s.", "BoltzTraP2, band interpolation and Boltzmann transport, 2 runs (6 atoms, 7 bands): 12 s (234 irreducible k-points) and 16 s (98 irreducible k-points) on 4 vCPUs (Intel Xeon).", "Together these used 4.6 vCPU-minutes."]}}